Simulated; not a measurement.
{"material": "amorphous Si₈₈K₁₂ oxide", "nominal_atomic_percent": {"K": 4.26, "O": 64.54, "Si": 31.21}, "how_its_cells_were_made": "The learned potential PET-MAD-S 1.6 cooled 6 melts of about 100 atoms (starting temperature 4000 to 4500 K) at 89 to 99 K/ps, with its pressure corrected to DFT's, to 45% of their starting temperature, and then to 300 K in a few ps. VASP, in r²SCAN+rVV10 without spin, then relaxed each glass's atoms and volume at 0 K. Springs kept the hot anions from pairing. So fast a quench leaves more disorder than a real glass has, and the composition may really crystallise or unmix.", "cell": "Number 3 of 6. One cell's values scatter about the glass's.", "atoms_in_the_cell": {"K": 4, "O": 64, "Si": 31}, "structure": {"method": "A learned potential's quench, last relaxed in r²SCAN+rVV10 by our DFT code.", "cubic_cell_side_angstrom": 11.63, "positions_angstrom": {"K": [[5.32, 10.54, 5.74], [7.29, 1.05, 3.09], [8.09, 1.03, 7.82], [3.86, 10.69, 1.56]], "O": [[7.08, 10.95, 0.24], [0.24, 8.55, 11.16], [9.09, 10.49, 3.33], [9.58, 2.53, 1.03], [8.38, 4.88, 0.6], [11.09, 9.41, 1.89], [6.2, 9.69, 8.48], [10.86, 4.66, 11.61], [6.27, 7.18, 3.28], [4.07, 2.62, 2.34], [0.49, 10.97, 6.98], [6.2, 3.6, 1.06], [1.63, 3.82, 11.33], [4.11, 8.48, 9.44], [8.54, 8.48, 8.29], [6.62, 1.19, 9.87], [6.47, 6.95, 8.69], [10.93, 7.52, 8.88], [3.27, 2.38, 4.91], [1.61, 3.53, 6.77], [7.51, 4.74, 7.59], [1.27, 10.77, 0.48], [2.52, 2.79, 9.1], [9.68, 11.51, 1.05], [5.96, 8.79, 1.24], [4.89, 10.87, 10.58], [0.67, 1.85, 4.92], [0.82, 8.8, 5.61], [10.06, 11.44, 8.66], [8.61, 9.07, 1.15], [7.79, 11.39, 5.43], [1.02, 6.22, 10.39], [10.01, 4.53, 2.59], [1.54, 4.16, 4.21], [4.02, 7.17, 1.98], [3.59, 10.42, 8.19], [4.8, 0.47, 3.73], [7.16, 6.41, 5.6], [11.17, 5.89, 4.46], [8.96, 4.59, 5.14], [5.4, 1.11, 0.69], [1.6, 8.43, 8.89], [8.79, 6.1, 9.42], [2.25, 0.83, 3.07], [2.95, 8.35, 4.09], [2.45, 1.23, 11.22], [3.18, 8.31, 6.76], [9.47, 6.41, 6.93], [11.35, 1.24, 2.51], [0.25, 4.1, 9.09], [11.52, 1.28, 11.45], [8.84, 6.71, 3.59], [7.23, 8.58, 10.6], [6.66, 4.75, 10.24], [1.88, 6.42, 5.5], [0.36, 10.99, 4.29], [6.14, 6.2, 0.77], [0.98, 11.36, 9.54], [4.12, 3.2, 11.29], [1.62, 6.39, 2.89], [1.96, 8.65, 1.62], [7.71, 8.84, 4.78], [10.04, 9.83, 5.65], [0.26, 1.7, 8.04]], "Si": [[7.23, 9.36, 0.37], [9.74, 4.15, 1.03], [11.61, 10.19, 5.67], [6.09, 0.34, 11.03], [2.64, 7.62, 2.65], [3.68, 1.55, 3.54], [6.82, 4.84, 0.24], [7.1, 8.43, 9.0], [4.78, 9.99, 9.25], [0.7, 9.31, 0.87], [1.12, 5.69, 4.27], [9.62, 10.11, 1.87], [0.55, 7.67, 9.85], [2.69, 2.76, 10.71], [0.75, 0.81, 3.68], [1.12, 0.32, 11.01], [4.91, 2.63, 0.95], [8.65, 10.2, 4.89], [2.19, 8.0, 5.51], [5.62, 7.3, 1.81], [7.3, 5.57, 9.01], [7.51, 7.32, 4.3], [3.0, 8.86, 8.28], [9.74, 5.4, 3.92], [0.49, 4.7, 10.6], [11.53, 0.11, 8.32], [10.55, 1.24, 1.11], [1.8, 2.97, 5.27], [1.14, 3.01, 8.24], [9.48, 7.15, 8.37], [8.26, 5.48, 6.33]]}}, "density": {"method": "The volume that VASP's r²SCAN+rVV10 gave after the learned potential's quench.", "known_error": "It was 4% from the measured density (root mean square) in 45 oxide glasses and dense films.", "g_per_cm3": 2.17}, "thermal_conductivity": {"method": "Calculated by the harmonic theory of Allen and Feldman, in r²SCAN+rVV10 without spin, by our plane-wave PAW DFT code. That relaxed the cell's atoms again at its volume, to 0.003 eV/Å, and found its force constants by perturbation theory, at 500 eV and Γ. They were interpolated to 4×4×4 wavevectors, with the long-ranged forces of the Born charges. A mode's diffusivity sums its couplings to the others by the heat flux, and we gave that sum's delta function a Gaussian's standard deviation of 1.4 meV, which is four spacings of the lower half of the modes. The modes have Bose–Einstein statistics, and the structure is frozen at every temperature. Anharmonicity, the long free paths of sound waves, any electrons' heat and a film's interfaces are left out.", "known_error": "It usually reads low, and it failed its check on films. For about 55 bulk oxide glasses at room temperature, it gave a median 0.8 of the measured value, and 0.65 to 1.1 for eight in ten. About a quarter of those were measured as diffusivities, which we multiplied by our own heat capacities. For 19 oxide and nitride films the median was 0.8 too, but that range was 0.5 to 1.6, and it predicted the changes between one laboratory's films no better than assuming none. In–Zn and In–Ga–Zn oxides read 0.45 to 0.75, and no oxide of Hf or Zr could be checked. Other temperatures are nearly unchecked, and the cold values can be much lower still, as Si₃N₄'s was at 100 K.", "at_300_k_w_per_m_k": 0.852, "along_x_y_and_z_at_300_k_w_per_m_k": [0.814, 0.771, 0.971], "by_temperature_w_per_m_k": {"100 K": 0.447, "150 K": 0.604, "200 K": 0.714, "250 K": 0.793, "300 K": 0.852, "400 K": 0.933, "500 K": 0.984, "600 K": 1.02}}, "dielectric_response": {"method": "Perturbation theory in r²SCAN+rVV10 by our DFT code, on a shifted 2×2×2 mesh, with the ions' part from the harmonic modes at Γ. One soft mode can dominate that part in a cell.", "known_error": "These weren't themselves checked against measurements. In 356 oxide cells both constants were a median 2% above those of a method in VASP, whose static constant erred by about 25% against measured oxides. That one was 1.6 to 1.8 times too high for five of nine films with much La or Zr, and only 0.4 to 0.6 of the four highest measured constants, those of Nb₂O₅, SrTa₂O₆, LaLuO₃ and a bismuth borate.", "electronic_dielectric_constant": 2.11, "static_dielectric_constant": 4.2, "mean_born_charges_e": {"K": 1.16, "O": -1.59, "Si": 3.12}}, "run_times": ["r²SCAN+rVV10 relaxation, perturbation theory with a field and Allen–Feldman sums in our DFT code (99 atoms): 457 s on 16 vCPUs (AMD EPYC)."]}